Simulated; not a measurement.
{"formula": "LiHf2VF11", "space_group": "C2/m", "property": "band gap", "method": {"name": "HSE06, without phonons or spin–orbit coupling, but for the values that name the coupling", "program": "dft", "known_error": "In our tests on 44 magnetic insulators of 3d metals, HSE06 missed the measured gap, mostly an edge of absorption, by 0.7 eV on average, and was usually too wide."}, "notes": ["Whether the gap is direct is judged in the zone of the magnetic cell, which is twice as large as the crystal's primitive cell and folds its bands.", "Excitations within a partly filled d shell can absorb light far below this gap.", "That is with the moments along c, and is only an estimate, since a magnet's band edges may be other states in the two methods.", "The remaining notes are on the crystal's structure and ground state.", "r²SCAN+U can choose the wrong magnetic order, or give one to a crystal that really has none."], "structure": {"cell": {"a": 8.874, "b": 6.64, "c": 7.778, "beta": 116.84}, "sites": [["Li", "2a", 0, 0, 0], ["Hf", "4i", 0.4886, 0, 0.2256], ["V", "2c", 0, 0, 0.5], ["F", "2d", 0, 0.5, 0.5], ["F", "4g", 0, 0.3255, 0], ["F", "4i", 0.2396, 0, 0.0985], ["F", "4i", 0.2594, 0, 0.6438], ["F", "8j", -0.0038, 0.2052, 0.2972]], "relaxed_in": "r²SCAN+U (U = 1 eV on V)", "starting_structure": "a guess, made by putting other elements into another crystal's structure, and relaxing or resizing it with learned potentials"}, "values": {"band_gap_eV": 3.87, "gap_type": "direct", "least_direct_gap_eV": 3.87, "band_gap_with_spin_orbit_eV": 3.84, "sizes_of_the_largest_moments_within_atomic_spheres_μB": {"V": 2.27}}, "ground_state": {"method": "r²SCAN+U", "program": "dft", "energy_above_hull_meV_per_atom": 1, "band_gap_eV": 2.76, "band_gap_with_spin_orbit_eV": 2.74, "magnetic_order": "antiferromagnetic"}, "notes_on_the_results": {"notes": ["The gap with spin–orbit coupling is HSE06's, less the 0.03 eV that the coupling takes from the gap in r²SCAN+U on this structure."]}, "run_times": {"this_property": ["HSE06 single point with band energies (30 atoms, 30 k-points, bands at 7 k-points, spin-polarised): 71 s on 32 vCPUs (AMD EPYC)."]}}